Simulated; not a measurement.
{"formula": "Rb2ReO4", "space_group": "C2/m", "property": "effective masses", "method": {"name": "r²SCAN without spin–orbit coupling or phonons, as the bare bands' conductivity masses, averaged over each edge's carriers at 300 K", "program": "The DFT code and BoltzTraP2 26.3.1"}, "notes": ["A carrier's mass is the harmonic mean over directions.", "The distance to the next band is the least at one k-point, among the states within 0.1 eV of the edge.", "Spin–orbit coupling on its heavy atoms can change the masses markedly.", "The moments are held in their order, which a real crystal may have lost at 300 K. Another order, even of nearly the same energy, can halve or double a heavy mass.", "Values are capped at 50 mₑ. A heavier mass is only rough, and the interpolation's noise can make it far too light.", "The remaining notes are on the crystal's structure and ground state.", "r²SCAN can choose the wrong magnetic order, or give one to a crystal that really has none."], "caution": "Some of these results are doubtful; see the notes after them.", "values": {"electron_mass_mₑ": 6.1, "electron_masses_by_direction_mₑ": {"along b": 3.2, "at 21° from the normal to the ab plane": 10, "at 2° from [10−1]": 13}, "electron_density_of_states_mass_mₑ": 5.9, "effective_density_of_conduction_states_at_300_K_per_cm3": 3.6e+20, "distance_to_the_next_conduction_band_of_its_spin_eV": 0.01, "hole_mass_mₑ": 7.8, "hole_masses_by_direction_mₑ": {"along b": 2.9, "along c": 27, "normal to the bc plane": "over 50"}, "hole_density_of_states_mass_mₑ": 7.1, "effective_density_of_valence_states_at_300_K_per_cm3": 4.8e+20, "distance_to_the_next_valence_band_of_its_spin_eV": 0.02}, "structure": {"cell": {"a": 13.171, "b": 6.303, "c": 7.742, "beta": 117.4}, "sites": [["Rb", "4i", 0.013, 0, 0.2394], ["Rb", "4i", 0.3446, 0, 0.2533], ["Re", "4i", 0.3244, 0, 0.7729], ["O", "4i", 0.1717, 0, 0.6493], ["O", "4i", 0.4176, 0, 0.6635], ["O", "8j", 0.1456, 0.2533, 0.1023]], "relaxed_in": "r²SCAN", "starting_structure": "a calculated one, made by putting other elements into a structure from the Materials Project or the Crystallography Open Database and relaxing it with the learned potential PET-OMat"}, "ground_state": {"method": "r²SCAN", "program": "dft", "energy_above_hull_meV_per_atom": 23, "magnetic_order": "antiferromagnetic"}, "notes_on_the_results": {"notes": ["Holes: 2.91 mₑ along b, 26.9 along c and 210 normal to the bc plane, with a harmonic mean of 7.79. Their density-of-states mass, with all bands and valleys, is 7.12 mₑ. At the edge's own wavevector, the next band of its spin lies 0.08 eV lower. Among the states within 0.1 eV of the edge, that vertical distance falls to about 0.02 eV.", "HSE06 puts a band edge in another valley, so the masses may differ from these.", "The gap of these bands, 1.14 eV, is well under HSE06's, 2.19, so their edges may be other states than the real ones, or have other shapes.", "The magnetic cell is twice as large as the crystal's primitive cell. That folds the bands, so the next band can be the same one, brought from another wavevector.", "The remaining notes are on the crystal's structure and ground state.", "Where a spin is spread over several atoms, as here, the gap in r²SCAN was typically about half of HSE06's in our tests."], "on_the_method": {"known_error": "We have no test on magnets or on bands as narrow as its electrons' and holes', whose masses depend strongly on the functional, and whose real carriers often hop as small polarons."}}, "run_times": {"this_property": ["r²SCAN single point with band energies, 5 runs (28 atoms, 72 k-points, spin-polarised): from 49 s (bands at 35 k-points) to 2.2 min (bands at 191 k-points) on 16 vCPUs, summing to 8.5 min.", "BoltzTraP2, band interpolation and Boltzmann transport (28 atoms, 16 bands, 329 irreducible k-points): 4 s on 4 vCPUs (AMD EPYC).", "Together these used 2.3 vCPU-hours."]}}